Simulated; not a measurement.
{"formula": "Cs3CeU2S6", "space_group": "C2/m", "property": "band gap", "method": {"name": "HSE06, without phonons or spin–orbit coupling", "program": "dft", "known_error": "We have no test on such magnets, and in our tests on four magnetic dioxides of actinides HSE06 missed the measured gap by 0.3 eV on average."}, "notes": ["Whether the gap is direct is judged in the zone of the magnetic cell, which is twice as large as the crystal's primitive cell and folds its bands.", "HSE06 with spin–orbit coupling isn't set up here for magnets.", "Spin–orbit coupling, which is left out, splits a partly filled f shell, and may change this gap markedly.", "The remaining notes are on the crystal's structure and ground state.", "r²SCAN leaves the 4f electron of trivalent Ce at the Fermi level, which can make an insulator a metal. A partly filled 4f shell has several states in r²SCAN, and a calculation can end in one that is up to 0.1 eV per atom above the lowest.", "A partly filled 5f shell has several states in r²SCAN, and a calculation can end in one that is up to 0.1 eV per atom above the lowest, with another gap and another ranking of the magnetic orders.", "The ground state's moments on uranium are the spins alone, without the orbital moments that spin–orbit coupling brings. The real moments on uranium, and their order, may be quite different, or they may vanish.", "r²SCAN puts the filled 5f levels of uranium too high and the empty ones too low, so the real gap may be much wider than r²SCAN's.", "r²SCAN+rVV10 can choose the wrong magnetic order, or give one to a crystal that really has none."], "structure": {"cell": {"a": 7.275, "b": 12.597, "c": 8.421, "beta": 106.73}, "sites": [["Cs", "2a", 0, 0, 0], ["Cs", "4g", 0, 0.3349, 0], ["Ce", "2d", 0, 0.5, 0.5], ["U", "4h", 0, 0.1665, 0.5], ["S", "4i", 0.225, 0, 0.6874], ["S", "8j", 0.2314, 0.3312, 0.6878]], "relaxed_in": "r²SCAN+rVV10", "starting_structure": "a calculated one from the Alexandria database"}, "values": {"band_gap_eV": 0.88, "gap_type": "direct", "least_direct_gap_eV": 0.88, "band_gap_with_spin_orbit_eV": null}, "ground_state": {"method": "r²SCAN+rVV10", "program": "dft", "energy_above_hull_meV_per_atom": 6, "band_gap_eV": 0.1, "band_gap_with_spin_orbit_eV": 0.0, "magnetic_order": "antiferromagnetic"}, "run_times": {"this_property": ["HSE06 single point with band energies, 3 runs (24 atoms, 12 k-points, spin-polarised): from 10 min (bands at 3 k-points) to 88 min (bands at 7 k-points) on 32 vCPUs (Intel Xeon), summing to 3.0 h.", "PBEsol+U single point, with its SCF unconverged (24 atoms, 4 k-points, spin-polarised): 1.7 min on 16 vCPUs (AMD EPYC).", "PBEsol+U single point, 2 runs (24 atoms, 4 k-points, spin-polarised): 40 s to 9.2 min each on 4 vCPUs (Intel Xeon).", "PBEsol+U search for the lowest filling of the orbitals (24 atoms, 4 k-points, spin-polarised, light settings): 7.4 min on 4 vCPUs (Intel Xeon).", "Together these used 98 vCPU-hours."]}}